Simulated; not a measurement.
{"formula": "ZnGa2O4", "space_group": "Fd-3m", "property": "the thermal expansion, the Grüneisen parameter, and the volume and bulk modulus when warm", "method": {"name": "quasi-harmonic phonons, starting from the crystal as relaxed in r²SCAN", "program": "The DFT code; the learned potential PET-OMAD; the learned potential PET-MAD; the learned potential PET-OMat", "settings": {"functional": "PBEsol", "axes": false}, "run_in": "PBEsol", "by_quantity": ["bulk modulus: PBEsol, Reuss's bound at 300 K, on the crystal relaxed again in that", "Grüneisen parameter, linear thermal expansion: PBEsol, quasi-harmonic to first order, at 300 K, on the crystal relaxed again in that", "heat capacity: PBEsol, quasi-harmonic to first order, at constant pressure, with the electrons' part, if any, at 300 K, on the crystal relaxed again in that", "mean linear thermal expansion: PBEsol, quasi-harmonic to first order, on the crystal relaxed again in that"], "in_general": "Phonons at a few wavevectors are calculated with the crystal pulled and pushed, after relaxing it in the chosen functional. Grüneisen's relation gives the expansion, at the volume of 0 K. Further anharmonicity and magnetic disorder are left out. For 50 simple crystals at 300 K, PBEsol and r²SCAN were typically 5–10% off measurement, and one time in ten a quarter off (Adachi, 2009; Corruccini and Gniewek, 1961; others). The DFT code gives the forces and stresses. Our own scripts take the compliance and the phonons by finite differences, and sum over the modes. Learned potentials, on structures that they relaxed, usually guide the choice of wavevectors and swelling.", "caveats": ["Learned potentials only chose its wavevectors and screened its stability.", "This first-order formula was chosen here over the full quasi-harmonic one because it matched measured expansions better, and this crystal may have been among those compared."]}, "caution": "Some of these results are doubtful; see the notes after them.", "structure": {"origin_choice": 2, "cell": {"a": 8.328}, "sites": [["Zn", "8a", 0.125, 0.125, 0.125], ["Ga", "16d", 0.5, 0.5, 0.5], ["O", "32e", 0.2616, 0.2616, 0.2616]], "relaxed_in": "r²SCAN", "starting_structure": "a calculated one from the Materials Project"}, "values": {"mean_linear_thermal_expansion_at_300_K_by_PBEsol_in_10⁻⁶/K": 7.1, "mean_linear_thermal_expansion_from_300_to_1000_K_by_PBEsol_in_10⁻⁶/K": 8.6, "mean_Grüneisen_parameter_at_300_K_by_PBEsol": 1.26, "thermal_pressure_coefficient_at_300_K_by_PBEsol_in_MPa/K": 3.85, "Reuss_bulk_modulus_at_300_K_by_PBEsol_in_GPa": "179.6 (and 187.3 at 0 K without vibrations)", "heat_capacity_at_constant_pressure_at_300_K_by_PBEsol_in_J/(K·mol_of_atoms)": 19.3, "volume_at_300_K_with_vibrations_by_PBEsol_in_Å³_per_atom": "10.47 (and 10.36 without them)", "mean_linear_thermal_expansion_at_300_K_in_the_full_quasi-harmonic_approximation_by_PBEsol_in_10⁻⁶/K": 7.2, "share_of_the_positive_part_of_the_expansion_at_300_K_that_modes_with_a_negative_Grüneisen_parameter_cancel_by_PBEsol_in_%": 0}, "notes_on_the_results": {"notes": ["Thermal expansion, quasi-harmonic to first order, in the DFT code with PBEsol, after relaxing the crystal again in that method, to 10.36 Å³ per atom. The phonons are frozen waves at one special wavevector, in a supercell of 28 atoms, with the crystal pulled and pushed by up to 0.8%. The wavevectors were chosen by the learned potentials PET-OMAD and PET-MAD, which give 7.2 and 6.8 × 10⁻⁶/K for the mean coefficient, on structures that the potentials relaxed and DFT didn't. In our tests such a set typically missed a denser one's mean coefficient by 1%, and one time in ten by 4%.", "At 300 K the mean linear coefficient is 7.1 × 10⁻⁶/K. The mean coefficient is 2.0 at 100 K, 5.3 at 200 K, 8.0 at 400 K, 8.5 at 500 K, 8.9 at 700 K, 9.2 at 1000 K and 9.3 at 1300 K, and averages 8.6 from 300 to 1000 K. The modes and the stiffness are kept as at 0 K, so a real crystal's coefficient usually rises further when hot.", "At 300 K the coefficient is the mean Grüneisen parameter, 1.26, times the heat capacity, 3.05 J/(K cm³), over three times the bulk modulus, 181.8 GPa by Reuss's bound, all at the volume that zero-point motion gives at 0 K. The first two multiply to the thermal pressure coefficient, by which the pressure rises at fixed volume: 3.85 MPa/K. The full quasi-harmonic approximation, which lets the crystal soften as it swells and here, as a simplification, takes each frequency as a straight line in the strain, gives 7.2 × 10⁻⁶/K, and in insulators tends to overshoot.", "The lowest third of the modes, at 170 cm⁻¹ on average and with 57% of their kinetic energy on Ga, have a Grüneisen parameter of 0.95, and add 2.2 × 10⁻⁶/K to the mean coefficient. For the middle third (69% on O, and so perhaps on both sides of a gap in the spectrum) those are 1.51 and 2.9, and for the highest (552 cm⁻¹, 95% on O) 1.43 and 2.0. In our test, a finer set of wavevectors typically moved such a parameter by under 0.1, but by up to 0.4, and a frequency by up to 6%. Modes with a negative Grüneisen parameter cancel under 1% of what the rest adds.", "Zero-point motion changes the static crystal's volume by +0.79%, and warming to 300 K by a further +0.32%, which makes 10.47 Å³ per atom. That takes the bulk modulus from the static crystal's 187.3 GPa to 179.6. The heat capacity at 300 K is 19.2 J/(K·mol of atoms) at constant volume, and 19.3 at constant pressure.", "The calculated modes' frequencies follow, in cm⁻¹ at the volume of 0 K, with each one's Grüneisen parameter under an even pressure in brackets. At X: 2 × 117 (−0.08), 2 × 120 (0.18), 2 × 165 (1.44), 2 × 166 (1.40), 2 × 174 (1.21), 2 × 213 (1.64), 2 × 234 (0.93), 2 × 255 (1.63), 2 × 312 (1.06), 2 × 331 (1.54), 2 × 370 (1.68), 2 × 384 (1.52), 2 × 393 (1.83), 2 × 459 (1.32), 2 × 480 (1.25), 2 × 517 (1.70), 2 × 526 (1.85), 2 × 530 (1.11), 2 × 542 (1.23), 2 × 610 (1.51), 2 × 658 (1.40).", "In DFT the crystal is stable at the wavevectors that were calculated, near the volume that zero-point motion gives it, and hasn't been tested elsewhere. It is stable throughout the zone in the learned potentials PET-OMAD, PET-MAD and PET-OMat, on structures that the potentials relaxed and DFT didn't. Left out are defects, melting and other changes of phase, and any anharmonicity beyond the modes' shift with strain."], "on_the_method": {"caveats": ["The wavevectors were chosen by the learned potentials PET-OMAD and PET-MAD, which give 7.2 and 6.8 × 10⁻⁶/K for the mean coefficient, on structures that the potentials relaxed and DFT didn't. In our tests such a set typically missed a denser one's mean coefficient by 1%, and one time in ten by 4%.", "For the middle third (69% on O, and so perhaps on both sides of a gap in the spectrum) those are 1.51 and 2.9, and for the highest (552 cm⁻¹, 95% on O) 1.43 and 2.0. In our test, a finer set of wavevectors typically moved such a parameter by under 0.1, but by up to 0.4, and a frequency by up to 6%."]}}, "run_times": {"this_calculation": ["PBEsol single point, 18 runs: from 1 s (14 atoms, 4×4×4 k-mesh) to 43 s (28 atoms, 60 k-points) on 4 vCPUs (Intel Xeon), summing to 5.1 min.", "PBEsol relaxation (14 atoms, 4×4×4 k-mesh, 4 steps): 5 s on 4 vCPUs (Intel Xeon).", "The learned potential PET-OMAD, relaxation, and quasi-harmonic phonons in supercells (14-atom unit cell): 64 s on 4 vCPUs (AMD EPYC).", "The learned potential PET-MAD, relaxation, and quasi-harmonic phonons in supercells (14-atom unit cell): 67 s on 4 vCPUs (AMD EPYC).", "The learned potential PET-OMat, relaxation, and quasi-harmonic phonons in supercells (14-atom unit cell): 64 s on 4 vCPUs (AMD EPYC).", "Together these used 34 vCPU-minutes."]}}